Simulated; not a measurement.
{"formula": "Fe4B3", "space_group": "Pnma", "property": "Bader charges", "method": {"name": "r²SCAN, with Bader's analysis of the density", "program": "our DFT code", "known_error": "In our tests on over 100 crystals, our DFT code's and VASP's mean charges of an element differed by 0.01 e in the median, and by about 0.3 e at most, in perchlorates, where our DFT code's match a calculation with all the electrons."}, "notes": ["Sites are numbered by element in the order of the structure's list, and are given only where an element's atoms differ by 0.05 e or more.", "A Bader charge is not an oxidation state: in a salt it's usually smaller, and in an alloy it also counts how the atoms share the space.", "Our own script averages the atoms' charges, and gives any maximum of the density on a bond between two like atoms of a non-metal or metalloid to those atoms.", "Electrons between the atoms, as in an electride, count as an atom's unless the density has a maximum there.", "The remaining notes are on the crystal's structure and ground state.", "r²SCAN puts the magnetic metals Cr, Fe and Co too low in energy beside many of their compounds, so one that has been made can seem unstable, most of all where that element is among its competing phases.", "r²SCAN can give a metal moments that are too large, or that the real one lacks, and can choose the wrong order."], "values": {"mean_charges_e": {"Fe": 0.46, "B": -0.61}, "charges_of_unlike_sites_e": {"Fe1": 0.49, "Fe2": 0.54, "Fe3": 0.25, "Fe4": 0.55, "B1": -0.56, "B2": -0.71, "B3": -0.55}, "mean_basin_volumes_Å3": {"Fe": 9.2, "B": 7.8}}, "structure": {"cell": {"a": 12.253, "b": 2.937, "c": 6.695}, "sites": [["Fe", "4c", 0.0484, 0.25, 0.2498], ["Fe", "4c", 0.1273, 0.25, 0.6579], ["Fe", "4c", 0.3022, 0.25, 0.8746], ["Fe", "4c", 0.3469, 0.25, 0.4797], ["B", "4c", 0.0226, 0.25, 0.9384], ["B", "4c", 0.239, 0.25, 0.1736], ["B", "4c", 0.4629, 0.25, 0.9797]], "relaxed_in": "r²SCAN", "starting_structure": "a guess, made by putting other elements into another crystal's structure, and relaxing or resizing it with learned potentials"}, "ground_state": {"method": "r²SCAN", "program": "our DFT code", "energy_above_hull_meV_per_atom": 15, "magnetic_order": "ferromagnetic"}, "run_times": {"this_property": ["Our DFT code, r²SCAN single point with Bader charges (28 atoms, 360 k-points, spin-polarised): 3.6 min on 16 vCPUs (Intel Xeon)."]}}